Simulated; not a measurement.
{"formula": "WN", "space_group": "Pm-3m", "property": "phonon-limited electrical resistivity", "method": {"name": "Harmonic phonons and their coupling to the electrons by linear response in r²SCAN, without spin–orbit coupling, and then the Boltzmann equation, whose result our own script scales to the converged plasma energy", "program": "dft", "known_error": "In our tests it gave 0.35 to 1.6 times the measured resistivities of 37 compounds, and typically 0.85 times."}, "notes": ["The mesh of phonons stands for a supercell 12 Å wide. The electrons' smearing of 0.4 eV, with which the phonons were calculated, can hide a weak charge-density wave. For the sums over the Fermi surface, the phonons and their coupling were interpolated onto a much denser mesh.", "The wire is a square one along an edge of the cubic cell, whose walls scatter every electron diffusely. Wires in other directions may differ: in our two tests on cubic metals, they gave up to 7% more in NiAl, and about twice as much in ReO₃.", "Spin–orbit coupling is left out, which may matter with W.", "In our tests on 20 superconductors, λ in r²SCAN was typically 1.5 times the value inferred from experiment."], "caution": "Some of these results are doubtful; see the notes after them.", "structure": {"cell": {"a": 4.101}, "sites": [["W", "3c", 0, 0.5, 0.5], ["N", "3d", 0.5, 0, 0]], "relaxed_in": "r²SCAN", "starting_structure": "a calculated one from the Open Quantum Materials Database"}, "values": {"resistivity_300K_microohm_cm": 19, "resistivity_rise_300K_percent_per_K": 0.39, "resistivity_77K_microohm_cm": 2.8, "resistivity_of_8nm_wire_along_best_of_three_axes_300K_microohm_cm": 35, "current_weighted_mean_free_path_300K_nm": 6.5, "drude_lifetime_300K_fs": 8.4, "electronic_thermal_conductivity_by_wiedemann_franz_300K_W_per_m_K": 38, "plasma_energy_eV": 5.5, "root_mean_square_fermi_speed_1e6_m_per_s": 0.72, "states_of_both_spins_at_fermi_level_per_eV_per_atom": 0.26, "electron_phonon_coupling_lambda": 0.56, "transport_electron_phonon_coupling": 0.57, "phonon_energy_below_which_half_of_the_transport_coupling_lies_meV": 18, "phonon_energy_below_which_half_of_the_resistivity_at_77K_lies_meV": 16}, "ground_state": {"method": "r²SCAN", "program": "dft", "energy_above_hull_meV_per_atom": 0, "magnetic_order": "none"}, "notes_on_the_results": {"notes": ["In μΩ cm, the resistivity is 1207 times the transport coupling, λ_tr, over the square of the plasma energy in eV, times 0.91 for how fully 300 K excites the phonons, and times 0.94 for the rest: the current favours the states that scatter least, and the bands change within kT of the Fermi level. The rise with temperature and the value at 77 K are by Ziman's formula, which at 77 K lay 10 to 80% above the full Boltzmann equation in our tests.", "The mean free path isn't scaled to the converged plasma energy, and its convergence with the mesh for the Fermi surface wasn't checked. With an eighth of the points on the mesh for the Fermi surface, the resistivity comes out within 1%, and the wire's differs by under 1%. The full mesh's density of states is within 3% of the converged one. The phonons' own mesh wasn't refined. The phonons were calculated directly at none of the wavevectors that would double the primitive cell, so an instability there could be missed."]}, "run_times": {"this_property": ["r²SCAN single point, 2 runs (6 atoms): 3 s (1,372 k-points) and 4 s (128 k-points) on 4 vCPUs.", "r²SCAN relaxation (6 atoms, 9×9×9 k-mesh, 4 steps): 4 s on 4 vCPUs (Intel Xeon 6975P-C).", "r²SCAN DFPT electron–phonon coupling with its ground state, Boltzmann resistivity and Eliashberg equations (6 atoms, 9×9×9 k-mesh, 3×3×3 q-mesh, 24×24×24 fine k- and q-mesh): 3.6 min on 16 vCPUs (AMD EPYC).", "Together these used 59 vCPU-minutes."]}}